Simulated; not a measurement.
{"formula": "Ag3Au2Zn2", "space_group": "Immm", "property": "orbital make-up of the electronic states", "method": {"name": "r²SCAN, with Löwdin's projections of the states", "program": "our DFT code", "known_error": "In our tests on 61 crystals, our DFT code and VASP agreed within 0.05 eV on a centre and 1 point on a share nine times in ten, but another choice of orbitals often changes a share by 10 to 60% of itself, and typically moves a centre by 0.1 eV, or by 0.3 for an early metal's d and 0.7 for a metal's p."}, "notes": ["Our DFT code projects the states on free atoms' orbitals, made orthogonal by Löwdin's method, and our own script averages over energy, so counts and shares are approximate.", "A shell's centre is the mean energy of the middle 80% of its filled states, over all its element's atoms, and its marks are the means around their 10% and 90% points. Its count includes its share of the bonds, so a formally empty shell has one too.", "In our tests against measurement (in arXiv:1505.05245 and arXiv:2007.11150), r²SCAN put the d states of Zn and Cd 1.6 to 3.2 eV too high.", "Energies are from the Fermi level, and states are counted down to −12 eV, or −17 for Zn 3d. A shell may have gaps between its marks, so its centre is a mean and needn't be a level. Weight in a distant band can pull a mark far out, and the centre too.", "Densities of states are of both spins, and are converged to about 5%, except beside narrow peaks and in dips. Those at the Fermi level are averaged over about 0.1 eV, so beside a steep edge they take in its tail.", "These states are calculated without spin–orbit coupling, which would split Au 5d."], "caution": "Some of these results are doubtful; see the notes after them.", "values": {"filled_shells": {"Ag 4d": {"electrons_per_atom": 9.9, "centre_eV": -4.92, "lower_mark_eV": -6.4, "upper_mark_eV": -3.5}, "Au 5d": {"electrons_per_atom": 9.8, "centre_eV": -4.62, "lower_mark_eV": -6.4, "upper_mark_eV": -3.0}, "Zn 3d": {"electrons_per_atom": 10.0, "centre_eV": -7.71, "lower_mark_eV": -7.9, "upper_mark_eV": -6.8}}, "states_at_the_fermi_level_per_eV_per_atom": 0.31, "mean_states_per_eV_per_atom_in_ranges_from_the_fermi_level": {"−1.5 to 0 eV": 0.28, "−0.3 to 0 eV": 0.28, "0 to 0.3 eV": 0.29, "0 to 1.5 eV": 0.23}, "shares_at_the_fermi_level_percent": {"Au 5d": 9, "Ag 4d": 6, "the rest": 85}, "states_at_the_fermi_level_per_eV_per_atom_of_its_element": {"Ag 4d": 0.042, "Au 5d": 0.092, "Zn 3d": 0.005}}, "structure": {"cell": {"a": 2.896, "b": 4.234, "c": 19.045}, "sites": [["Ag", "2a", 0, 0, 0], ["Ag", "4j", 0.5, 0, 0.2911], ["Au", "4i", 0, 0, 0.4262], ["Zn", "4j", 0.5, 0, 0.1508]], "relaxed_in": "r²SCAN", "starting_structure": "a calculated one from the Alexandria database"}, "ground_state": {"method": "r²SCAN", "program": "our DFT code", "energy_above_hull_meV_per_atom": 61, "magnetic_order": "none"}, "notes_on_the_results": {"notes": ["Within 1.5 eV of the Fermi level the density of states, per eV and atom and averaged over about 0.1 eV, is highest (0.31) at +0.05 eV. Within 1.5 eV of the Fermi level it is lowest (0.20) at +1.30 eV.", "The rest of the states lies in shells that aren't named, such as most elements' outer s, or in no orbital, as between the atoms. At the Fermi level it is so large that the named shells are a poor description. Most metals' empty p shells aren't projected on, so their neighbours' counts and shares take in part of that weight."]}, "run_times": {"this_property": ["Our DFT code, r²SCAN single point with density of states (7 atoms, 12×12×12 k-mesh, 23×23×23 k-mesh for the density of states): 60 s on 16 vCPUs (AMD EPYC)."]}}